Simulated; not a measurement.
{"formula": "Na2SrUBr8", "space_group": "P2/m", "property": "relaxed structure and formation energy", "method": {"name": "r²SCAN+U (U = 1 eV on uranium)", "program": "dft", "known_error": "On oxides and halides of Ce and uranium in our tests, it missed measured formation enthalpies by 0.04 eV per atom on average."}, "notes": ["A learned potential took the relaxation's first steps, and DFT finished it. No distortion of lower symmetry was looked for, except any that an order of spins or orbitals brings, so the crystal may be unstable against one.", "The values with spin–orbit coupling rest on a further run, with no atom moved and the spins started along c. All the others leave it out.", "The hull is built from a list of measured and predicted phases of these elements, in the same method. Most of those were relaxed by a learned potential and then loosely by DFT, which in a few left the potential's cell as it was.", "The energies of the metals with a U, and of O₂, F₂ and Cl₂, each have a shift that is fitted to measured formation enthalpies.", "A label such as Br1 counts that element's sites, in the structure's order.", "Our list of phases has no other structure of this formula, so none was compared.", "The moments on uranium are the spins alone, without the orbital moment, which opposes the spin and is usually as large or larger. The real moments on uranium, and their order, may be quite different, or they may vanish.", "Uranium has no stable isotope, so this crystal is radioactive.", "The formation energy isn't corrected for spin–orbit coupling.", "In our tests on UO₂, CeO₂ and CeF₃, the gap in r²SCAN+U was about 1 to 3 eV too narrow (against the measured gaps in Chen and Kaltsoyannis, J. Phys. Chem. C 126, 11426, 2022; Lukens et al., Chemical Science, 2023; and Itoh et al., Journal of Luminescence, 2009).", "r²SCAN+U can choose the wrong magnetic order, or give one to a crystal that really has none."], "caution": "Some of these results are doubtful; see the notes after them.", "structure": {"cell": {"a": 6.744, "b": 8.934, "c": 6.997, "beta": 92.25}, "sites": [["Na", "2i", 0, 0.2376, 0], ["Sr", "1g", 0.5, 0, 0.5], ["U", "1h", 0.5, 0.5, 0.5], ["Br", "2m", 0.233, 0, 0.1594], ["Br", "2n", 0.2452, 0.5, 0.1783], ["Br", "4o", 0.2668, 0.2745, 0.6577]], "relaxed_in": "r²SCAN+U (U = 1 eV on uranium)", "before_relaxation": {"source": "a calculated one from the Alexandria database", "space_group": "P2/m", "cell": {"a": 6.926, "b": 9.023, "c": 7.127, "beta": 93.38}, "sites": [["Na", "2i", 0, 0.2372, 0], ["Sr", "1g", 0.5, 0, 0.5], ["U", "1h", 0.5, 0.5, 0.5], ["Br", "2m", 0.2243, 0, 0.1686], ["Br", "2n", 0.2357, 0.5, 0.1898], ["Br", "4o", 0.2845, 0.2759, 0.6631]]}}, "values": {"formation_energy_eV_per_atom": -1.846, "energy_above_hull_meV_per_atom": 44, "band_gap_eV": 1.66, "gap_is_direct": false, "least_direct_gap_eV": 1.73, "density_g_per_cm3": 3.98, "volume_Å3_per_atom": 35.1, "magnetic_order": "ferromagnetic", "kind_of_order_is_decided_in_this_method": false, "net_moment_μB_per_formula_unit": 2.0, "band_gap_with_spin_orbit_eV": 1.58, "dimensions_of_bonding": 3, "is_polar": false, "nearest_neighbours_Å": {"U–Br": 2.78, "Na–Br": 2.84, "Sr–Br": 2.93}, "neighbours": {"Na": "6 Br (2 at 2.84, 2 at 3.07 and 2 at 3.10 Å) [NaBr₆ octahedron, angles 82 to 97°]", "Sr": "6 Br (2 at 2.93 and 4 at 3.14 Å) [SrBr₆ octahedron, angles 77 to 103°]", "U": "6 Br (2 at 2.78 and 4 at 2.81 Å) [UBr₆ octahedron]", "Br1": "2 Na at 2.84 Å and 1 Sr at 2.93 Å", "Br2": "1 U at 2.78 Å and 2 Na at 3.10 Å", "Br3": "1 U at 2.81 Å, 1 Na at 3.07 Å and 1 Sr at 3.14 Å"}, "lowest_mixture_of_other_formulas": [{"formula": "Na2UBr6", "space_group": "P-31m", "share_of_atoms": 0.75, "formation_energy_eV_per_atom": -1.713, "structure_is_by_analogy": true}, {"formula": "SrBr2", "space_group": "Pnma", "share_of_atoms": 0.25, "formation_energy_eV_per_atom": -2.42, "structure_is_from": "the Materials Project"}], "energy_above_that_mixture_meV_per_atom": 44}, "notes_on_the_results": {"notes": ["Another state ties with parallel spins, which are shown by convention.", "The lowest orders that were compared lie within 1 meV per magnetic atom of each other, so in this method the crystal would order only below about 10 K, if at all, unless other pairs of spins couple more strongly.", "Through its 6 Br, Na shares edges with 2 Na, and corners with 4 Sr and 4 U. Through its 6 Br, Sr shares edges with 2 U, and corners with 8 Na. Through its 6 Br, U shares edges with 2 Sr, and corners with 8 Na.", "The formation energy is relative to bcc Na, fcc Sr (ferromagnetic in r²SCAN, unlike the real metal; the moments lower that metal by about 8 meV per Sr atom), uranium's fitted energy and solid Br₂.", "The Na₂UBr₆ in the mixture lies 10 meV per atom below a measured form, which is in space group P-3m1 (COD 1529663).", "The magnetic order is undecided, since the lowest states are too close to rank with confidence.", "The gap depends on the order: in r²SCAN+U and on the same k-points, another state, with opposed spins and no net moment, has a gap that is 0.08 eV wider.", "Occupations of the f shells' natural orbitals, out of 1 for each spin, with U = 1 eV on uranium: U, majority 1.00 × 2, 0.17, 0.14, 0.07, 0.04 × 2 and minority 0.09, 0.08 × 2, 0.04, 0.03, 0.02, 0.00. These 5f orbitals are found without spin–orbit coupling, which would mix them, so the real states are combinations of them.", "The electrons with a U may settle in several states, and this is the lowest that a search found in this cell.", "The band gap is indirect, from Γ to the zone-boundary point k = (0, 0, 0.5). Both edges of the gap belong to the majority spin. The least direct gap within one spin lies at a point near k = (0, 0.17, 0). Here k is in the reciprocal axes of the conventional cell."]}, "run_times": {"relaxation_and_ground_state": ["The learned potential PET-OMat, first guess at the structure, which DFT may not use (12 atoms): 15 s on 4 vCPUs (AMD EPYC).", "r²SCAN+U single point, 14 runs: from 15 s (12 atoms, 16 k-points, light settings) to 3.8 min (12 atoms, 24 k-points, spin-polarised) on 4 vCPUs (Intel Xeon), summing to 20 min.", "r²SCAN+U search for the lowest filling of the orbitals, 2 runs (12 atoms, 8 k-points, spin-polarised, light settings): 44 to 80 s each on 4 vCPUs (Intel Xeon).", "r²SCAN+U relaxation, 4 runs (spin-polarised): from 1.8 min (12 atoms, 108 k-points, 2 steps) to 3.4 min (12 atoms, 24 k-points, 14 steps) on 16 vCPUs (Intel Xeon), summing to 9.8 min.", "r²SCAN+U single point with band energies, 3 runs (12 atoms, spin-polarised): from 30 s (16 k-points, bands at 17 k-points) to 94 s (108 k-points, bands at 82 k-points) on 16 vCPUs (Intel Xeon), summing to 2.9 min.", "r²SCAN+U+SOC single point with band energies (12 atoms, 16 k-points, bands at 17 k-points): 2.1 min on 16 vCPUs (Intel Xeon).", "Together these used 5.4 vCPU-hours."]}}